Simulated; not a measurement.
{"what": "The least recoil energy that knocks SiH₂ off a surface, as in sputtering and in the ion step of plasma atomic layer etching", "surface": "bare Si(100), with buckled dimers (p(2×2)), then modified (added HBr: 6 in the cell, or 5.1 per nm²)", "kick": "It's given to the group SiH₂, led by its Si, along the outward normal. All its atoms get the same velocity, whereas a real collision usually hits one. Of a recoil of the Si alone, only 93% would be the motion of the group as a whole, so its threshold could be quite different.", "series": "Other records change the material, its ending, the modifier, its coverage, the kicked atoms or the angle.", "method": "Born–Oppenheimer molecular dynamics in plane-wave PAW DFT, with r²SCAN in VASP, a cutoff of 400 eV and no dipole correction. It has a shifted 2×2 mesh, Gaussian smearing of 0.08 eV, whose free energy it follows, and the PAW files Br, H and Si.", "search": "The kicked atoms are given one common velocity, and the rest start still, at 0 K. Velocity Verlet moves them on VASP's forces, with no thermostat and a time step that keeps each move under about 0.1 Å. As bonds stretch, the electrons are solved again from spin-polarised starts, and a lower state is taken. A trial near the threshold then goes back to about where that state became the lower. The energy that it still gains is added to the outward motion of the kicked atoms and their ligands. A trial ends once the leading atom has turned back, or has come clear, with whatever it carries, by 2.5 Å more than the covalent radii's sum and at least 4 Å, or by 0.8 Å less once it's over the whole slab and pulled by under 0.2 eV/Å. One that does neither in 1.6 ps or 700 steps, or that nears the slab's next image, counts as not leaving. One that is clear counts as leaving if it has energy to spare. That is its kinetic energy along the normal, less the binding that remains and the numerical drift of the total energy, of which a hot molecule, or one with atoms that weren't kicked, is charged only its rise's share. The binding comes from the slab and the fragment calculated apart, each neutral and as it stands. Kicks are tried until one that takes it off and one that doesn't lie within 6%. That assumes that a stronger kick never does less, which can fail where the atom runs into others or can take them with it. Where that seemed likely, a weaker kick was tried too.", "limits": "This is one site and one direction, and counts only the first flight. What leaves is taken to be neutral, and the electrons stay in their lowest state that was found. Their total spin is free to change, which a real flight may be too quick for, and would then cost more. There are no vibrations, which would spread the threshold, and no spin–orbit coupling, which would lower it for a heavy open-shell atom. It isn't the ion energy at which sputtering begins, since an ion passes on only part of its energy, and that has to be turned outwards.", "check_against_measurements": "Three thresholds in r²SCAN were checked against electron-beam damage. A threshold's largest part is the energy to free an atom, which was checked by 24 elements' cohesive energies, without zero-point or spin–orbit terms. In r²SCAN those are a mean of 0.36 eV (6%) off, and the differences between elements 0.51 eV (25%), of which 94% have the right sign. The three thresholds meet the marks that were set beforehand, but those differences miss theirs, of 20%, so a comparison between elemental solids is rough. Si's own cohesive energy is 4.67 eV, 0.2% over its sublimation enthalpy at 298 K (CODATA, 1989). Its bonds to other elements weren't checked.", "slab": "Br₆H₂₂Si₅₆, over 118 Å². The slab was cut from the bulk crystal, with 7 atomic layers and an H-capped back. The lowest 2 layers and their H are held. Of the surface before its modification: The p(2×2) buckling stands in for the real face's closely related c(4×2). The modified layer is the lowest, in r²SCAN+rVV10 in our DFT code, of those that learned potentials proposed after 12,170 trial structures. A plasma leaves a layer that is less ordered, and often thicker. Its lattice is r²SCAN+rVV10's, from our DFT code. Its free atoms were relaxed in r²SCAN in VASP, to a largest force of 0.02 eV/Å.", "threshold_in_r²SCAN": {"eV": 6.02, "between_eV": [5.858, 6.18], "found": "as the middle of those two kicks, to within 2.7%", "the_Si_leaves_just_above_it_as": "SiH₂", "ratio_to_the_frozen_removal_energy": 1.17}, "the_kicked_atoms": {"about": "In r²SCAN, before the kick. Bonds are judged by distance, up to 1.25 times the covalent radii's sum, but none is counted between a compound's cations, and only one for an H on a non-metal. Bader's charges scatter by about 0.1 e between like atoms, and divide a bond between the host's own atoms unreliably.", "kicked_mass_Da": 30.1, "depth_of_the_Si_under_the_highest_atom_Å": 2.05, "bonds_to_the_rest_Å": {"Si–Si": [2.34, 2.34]}, "bonds_within_the_group_Å": {"Si–H": [1.48, 1.48]}, "Bader_charges_e": {"the_kicked_Si": 1.37, "the_whole_group": 0.17, "mean_of_the_atoms_that_hold_it": {"Si": -0.07}}, "the_slab's_gap_on_these_k_points_eV": 1.68}, "frozen_removal_energy": {"about": "The energy to take the kicked atoms far away with every atom frozen, theirs and the slab's, as single points on the r²SCAN structure. The slab and the free atoms are each neutral, and each the lowest that a few starting spins led to. The other methods start from r²SCAN's electronic states, and only rVV10 has long-range dispersion. Nothing relaxes, so it's more than a desorption energy.", "eV": {"r²SCAN": 5.16, "r²SCAN+rVV10": 5.39, "PBEsol": 5.13, "RPBE": 4.34, "HSE06": 5.1}, "the_methods": "agree that it costs energy", "spread_eV": 1.05, "spread_%_of_r²SCAN's": 20.4, "moments_in_r²SCAN_μB": {"free SiH₂": 0, "the slab that is left": 0.0}}, "trials_in_r²SCAN": [{"kick_eV": 5.858, "outcome": "the Si turned back", "after_fs": 314, "steps_calculated": 146, "highest_rise_of_the_group's_centre_Å": 2.95, "gained_by_changes_of_spin_state_eV": 0.03, "drift_of_the_total_energy_%_of_the_kick": 0.4}, {"kick_eV": 6.18, "outcome": "SiH₂ leaves", "after_fs": 161, "steps_calculated": 115, "highest_rise_of_the_group's_centre_Å": 3.83, "kinetic_energy_along_the_normal_eV": 0.28, "binding_that_remains_eV": 0.12, "spare_eV": 0.11, "gained_by_changes_of_spin_state_eV": 0.02, "drift_of_the_total_energy_%_of_the_kick": 0.8}, {"kick_eV": 7.53, "outcome": "SiH₂ leaves", "after_fs": 86, "steps_calculated": 51, "highest_rise_of_the_group's_centre_Å": 3.75, "kinetic_energy_along_the_normal_eV": 1.92, "binding_that_remains_eV": 0.11, "spare_eV": 1.78, "gained_by_changes_of_spin_state_eV": 0.03, "drift_of_the_total_energy_%_of_the_kick": 0.5}], "the_slowest_flight_that_left": {"about": "In r²SCAN, after the kick of 6.18 eV. The rise, the kinetic energy and the pull are along the normal, for the centre of mass of the kicked atoms with any ligands that hung on them, less any that have broken away. Their moment is that within the PAW spheres, which hold only part of it.", "columns": ["fs", "rise_Å", "kinetic_energy_eV", "the_cell's_potential_energy_eV", "pull_back_eV_per_Å", "moment_μB"], "rows": [[8.63, 0.53, 5.21, 0.94, 3.14, 0.0], [18.73, 1.05, 3.34, 2.62, 3.67, 0.0], [31.42, 1.55, 1.63, 4.06, 3.17, 0.0], [48.87, 2.01, 0.73, 4.98, 1.08, 0.01], [75.27, 2.5, 0.46, 5.29, 0.15, 0.01], [106.07, 3.02, 0.41, 5.13, 0.16, 0.0], [139.02, 3.52, 0.33, 4.88, 0.16, 0.0]], "hardest_pull_eV_per_Å": 3.69, "at_a_rise_of_Å": 0.97, "as_SiH₂_comes_clear": {"angle_from_the_normal_deg": 5, "kinetic_energy_of_its_sideways_motion_eV": 0.0, "kinetic_energy_of_its_rotation_and_vibration_eV": 0.01, "kinetic_energy_of_the_slab_eV": 0.58, "largest_move_of_an_atom_of_the_slab_Å": 0.58}}, "tests_of_the_method": {"The frozen removal energy in r²SCAN on a Γ-centred 3×3 mesh": {"eV": 5.16, "difference_eV": 0.0, "difference_%": -0.1}}, "structure": {"about": "In Å, with atoms counted from 0.", "cell": [[10.872, 0.0, 0.0], [0.0, 10.872, 0.0], [0.0, 0.0, 25.1]], "symbols": ["Si", "Si", "Si", "Si", "Si", "Si", "Si", "Si", "Si", "Si", "Si", "Si", "Si", "Si", "Si", "Si", "H", "H", "H", "H", "H", "H", "H", "H", "H", "H", "H", "H", "H", "H", "H", "H", "Si", "Si", "Si", "Si", "Si", "Si", "Si", "Si", "Si", "Si", "Si", "Si", "Si", "Si", "Si", "Si", "Si", "Si", "Si", "Si", "Si", "Si", "Si", "Si", "Si", "Si", "Si", "Si", "Si", "Si", "Si", "Si", "Si", "Si", "Si", "Si", "Si", "Si", "Si", "Si", "H", "Br", "H", "Br", "H", "Br", "H", "Br", "H", "H", "Br", "Br"], "positions": [[5.436, 5.436, 2.928], [8.154, 8.154, 2.928], [5.436, 0.0, 2.928], [8.154, 2.718, 2.928], [0.0, 5.436, 2.928], [2.718, 8.154, 2.928], [0.0, 0.0, 2.928], [2.718, 2.718, 2.928], [9.513, 6.795, 4.287], [1.359, 9.513, 4.287], [9.513, 1.359, 4.287], [1.359, 4.077, 4.287], [4.077, 6.795, 4.287], [6.795, 9.513, 4.287], [4.077, 1.359, 4.287], [6.795, 4.077, 4.287], [4.622, 4.638, 2.007], [6.25, 6.233, 2.007], [7.356, 7.339, 2.007], [8.951, 8.968, 2.007], [4.644, 10.056, 2.0], [6.227, 0.815, 2.0], [7.338, 1.927, 2.0], [8.969, 3.509, 2.0], [0.791, 6.251, 2.0], [10.08, 4.62, 2.0], [3.533, 8.945, 2.0], [1.903, 7.362, 2.0], [0.814, 0.798, 2.007], [10.057, 10.074, 2.007], [1.92, 1.904, 2.007], [3.515, 3.532, 2.007], [8.167, 5.431, 5.644], [0.02, 8.145, 5.646], [8.15, 0.016, 5.644], [10.851, 2.727, 5.646], [2.704, 5.441, 5.644], [5.435, 8.164, 5.641], [2.721, 10.856, 5.644], [5.436, 2.709, 5.641], [1.362, 6.79, 7.045], [4.082, 9.507, 7.026], [1.33, 1.336, 6.962], [4.053, 4.061, 6.97], [6.818, 6.812, 6.97], [9.541, 9.537, 6.962], [6.789, 1.365, 7.026], [9.509, 4.082, 7.045], [0.0, 5.436, 8.429], [2.745, 8.138, 8.41], [0.0, 0.001, 8.363], [2.676, 2.678, 8.299], [5.435, 5.437, 8.269], [8.195, 8.195, 8.299], [5.435, 10.872, 8.394], [8.125, 2.734, 8.41], [4.136, 6.733, 9.739], [6.827, 9.484, 9.698], [4.043, 1.389, 9.699], [6.734, 4.139, 9.739], [9.462, 6.84, 9.743], [1.379, 9.538, 9.719], [9.491, 1.335, 9.719], [1.409, 4.033, 9.743], [3.231, 4.922, 10.951], [5.943, 7.676, 10.928], [2.779, -0.027, 11.064], [4.928, 3.196, 10.928], [7.639, 5.951, 10.951], [11.147, 7.908, 10.991], [8.092, 10.899, 11.064], [-0.276, 2.964, 10.991], [12.156, 6.824, 11.094], [0.077, 2.393, 13.115], [7.163, 11.802, 11.787], [5.565, 8.255, 13.055], [3.708, -0.931, 11.786], [2.755, 5.405, 13.077], [1.983, 0.748, 12.044], [8.117, 5.468, 13.077], [8.888, 10.124, 12.043], [-1.284, 4.049, 11.094], [10.793, 8.479, 13.115], [5.307, 13.489, 13.054]], "held_atoms": [0, 1, 2, 3, 4, 5, 6, 7, 8, 9, 10, 11, 12, 13, 14, 15, 16, 17, 18, 19, 20, 21, 22, 23, 24, 25, 26, 27, 28, 29, 30, 31], "kicked_atoms": [66, 76, 78], "direction_of_the_kick": [0, 0, 1], "moves_of_over_0.2_Å_by_the_end_of_the_trial_at_6.18_eV": {"Si 58": [-0.4, -0.37, -0.07], "Si 59": [-0.15, -0.17, 0.1], "Si 60": [0.2, 0.17, 0.13], "Si 61": [0.38, 0.43, -0.1], "Si 66": [-0.02, 0.08, 3.82], "Si 67": [-0.25, -0.34, 0.16], "Si 69": [0.26, 0.47, 0.15], "H 72": [0.28, 0.48, 0.12], "H 76": [-1.24, 0.25, 4.4], "H 78": [0.33, 0.53, 3.61], "Br 82": [-0.04, -0.06, 0.19], "Br 83": [0.04, 0.08, 0.19]}}, "run_times": ["r²SCAN relaxation in VASP (84 atoms): 275 s on 32 vCPUs (AMD EPYC).", "single point in VASP (r²SCAN), 6 runs (81 to 84 atoms): 67 to 966 s each on 32 vCPUs (AMD EPYC).", "single points of a free atom or molecule in VASP, in several spin states (r²SCAN), 3 runs (3 atoms): 21 to 32 s each on 16 vCPUs (AMD EPYC).", "a leg of a r²SCAN trajectory in VASP, 6 runs (84 atoms): 957 to 4,600 s each on 32 vCPUs (AMD EPYC, Intel Xeon).", "single points in VASP (r²SCAN, r²SCAN+rVV10, PBEsol, RPBE), 2 runs (81 to 84 atoms): 146 to 494 s each on 32 vCPUs (Intel Xeon).", "single points of a free atom or molecule in VASP, in several spin states (r²SCAN, r²SCAN+rVV10, PBEsol, RPBE) (3 atoms): 76 s on 16 vCPUs (AMD EPYC).", "r²SCAN single point in VASP, with Bader's charges by critic2 (84 atoms): 91 s on 32 vCPUs (Intel Xeon).", "single points in VASP (r²SCAN, HSE06), 2 runs (81 to 84 atoms): 829 to 1,312 s each on 32 vCPUs (AMD EPYC).", "single points of a free atom or molecule in VASP, in several spin states (r²SCAN, HSE06) (3 atoms): 66 s on 16 vCPUs (AMD EPYC)."]}